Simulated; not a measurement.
{"formula": "K3Sm2HoO6", "space_group": "C2/m", "property": "electric field gradients and quadrupole couplings", "method": {"name": "r²SCAN", "program": "our DFT code", "known_error": "In our tests on 74 crystals, 83 quadrupole couplings of various elements lay typically 10% from the measured ones, and within 25% four times in five, though small ones can be far off."}, "notes": ["The gradients are for atoms at rest. Vzz is the tensor's principal value of largest size. A coupling is the size of eQVzz/h, for the isotope's tabulated quadrupole moment Q (Stone, IAEA, INDC(NDS)-0833, 2021). A site's number counts its element's sites in the structure's order.", "Any hyperfine field from the 4f moments of Sm and Ho is left out.", "The remaining notes are on the crystal's structure and ground state.", "Sm and Ho are calculated as trivalent, with their 4f electrons held in the core, so those moments and levels are left out. Their PAW files are pslibrary's, regenerated with an added f projector that was set by agreement with VASP.", "Sm's empty 4f level may really lie below the conduction band, and narrow the gap.", "The gap in r²SCAN is usually too narrow, unless a real 4f level lies inside it."], "values": {"sites": {"K1": {"Vzz_1e21_V_per_m2": -3.62, "asymmetry": 0.01, "Vzz_axis": "at 42° to its shortest bond (to O)", "isotope": "39K", "quadrupole_coupling_size_MHz": 5.29, "highest_NQR_line_MHz": 2.64}, "K2": {"Vzz_1e21_V_per_m2": -3.57, "asymmetry": 0.0, "Vzz_axis": "at 48° to its shortest bond (to O)", "isotope": "39K", "quadrupole_coupling_size_MHz": 5.2, "highest_NQR_line_MHz": 2.6}, "Sm": {"Vzz_1e21_V_per_m2": null}, "Ho": {"Vzz_1e21_V_per_m2": null}, "O1": {"Vzz_1e21_V_per_m2": 0.5, "asymmetry": 0.39, "isotope": "17O", "quadrupole_coupling_size_MHz": 0.311, "highest_NQR_line_MHz": 0.091}, "O2": {"Vzz_1e21_V_per_m2": 0.54, "asymmetry": 0.39, "isotope": "17O", "quadrupole_coupling_size_MHz": 0.336, "highest_NQR_line_MHz": 0.098}}}, "structure": {"cell": {"a": 6.089, "b": 10.548, "c": 6.535, "beta": 108.06}, "sites": [["K", "2a", 0, 0, 0], ["K", "4g", 0, 0.3348, 0], ["Sm", "4h", 0, 0.1667, 0.5], ["Ho", "2d", 0, 0.5, 0.5], ["O", "4i", 0.2378, 0, 0.6885], ["O", "8j", 0.2252, 0.3376, 0.6888]], "relaxed_in": "r²SCAN", "starting_structure": "a calculated one from the Alexandria database"}, "ground_state": {"method": "r²SCAN", "program": "our DFT code", "energy_above_hull_meV_per_atom": 3, "magnetic_order_without_4f_moments": "none"}, "notes_on_the_results": {"notes": ["In 10²¹ V/m², Vzz comes out as +17.6 (asymmetry 0.01) at Sm and +14.8 (asymmetry 0.01) at Ho. That isn't given as a value, since the 4f electrons are frozen as a round shell, which leaves out their own gradient."]}, "run_times": {"this_property": ["Our DFT code, r²SCAN single point with electric field gradients (12 atoms, 192 k-points): 8 s on 4 vCPUs (AMD EPYC)."]}}